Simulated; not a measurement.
{"series": "The resistivity of Fe in place of an atom in conductors for wiring (those whose own defects typically add over 60 µΩ·cm per at.%)", "what_changes": "the conductor, and the site in a compound", "about": "These values are gathered from the members' own records, and the series may have further members that aren't given here. A pair of members is compared in the methods that have both. The methods disagree on it if two put it in opposite orders, each by more than any stated margin, and it's otherwise too close to tell if one is within that margin. Signs are counted likewise. A percentage is null where the mean size is within the margin. Agreement between methods doesn't show that they're right.", "quantities": [{"quantity": "the added resistivity in the dilute limit, in µΩ·cm per at.%, as a mean over directions", "methods_and_checks": ["The cold residual resistivity of a lone relaxed defect, by plane-wave PAW DFT, with no spin–orbit coupling. This method passed its lab check on elemental metals. The main method differed from the measured residual resistivities of 67 solutes and vacancies, in 12 elemental metals, by 30% on average, where our limit for passing is 35%. The 6 vacancies were off by a factor of 1.6 on average (5 too high), and the 12 solutes in cobalt by a factor of 1.6 on average (11 too low). The worst was a magnetic solute, too low by a factor of 4.9 in r²SCAN, but within a quarter in three other functionals. The main method differed from 6 less certain values, among them Ru's only two, by a factor of 2.3 on average. We found no measurement for Rh, Ir or a compound."], "members": [{"member": "CoSi: Fe on the Co site", "note": "Its final runs have a smearing of 0.03 eV, in place of our usual 0.1, unless this note says otherwise. Defects add very much in this crystal, as they do in semimetals. The value is only the slope at vanishing concentration, with the pure, cold crystal's Fermi level. A whole at.% would shift and blur the bands, and may add far less, as it may at room temperature. It has a moment only in r²SCAN, and r²SCAN tends to overstate metals' moments.", "r²SCAN": 268.0, "PBEsol": 456.0, "RPBE": 497.0}, {"member": "CoSi: Fe on the Si site", "note": "Its final runs have a smearing of 0.03 eV, in place of our usual 0.1, unless this note says otherwise. Defects add very much in this crystal, as they do in semimetals. The value is only the slope at vanishing concentration, with the pure, cold crystal's Fermi level. A whole at.% would shift and blur the bands, and may add far less, as it may at room temperature. The functionals differ widely here. A magnetic defect's scattering depends on how near each puts its spin-split levels to the Fermi level, so the first one's value is no surer than the others'.", "r²SCAN": 536.0, "PBEsol": 172.0, "RPBE": 169.0}, {"member": "MoSi2: Fe on the Mo site", "note": "Defects add very much in this crystal, as they do in semimetals. The value is only the slope at vanishing concentration, with the pure, cold crystal's Fermi level. A whole at.% would shift and blur the bands, and may add far less, as it may at room temperature. The functionals differ widely here. A magnetic defect's scattering depends on how near each puts its spin-split levels to the Fermi level, so the first one's value is no surer than the others'.", "r²SCAN": 42.4, "PBEsol": 56.7, "RPBE": 45.8}, {"member": "MoSi2: Fe on the Si site", "r²SCAN": 29.6, "PBEsol": 36.2, "RPBE": 34.6}], "agreement": {"margin": 0.1, "PBEsol against r²SCAN": {"on_each_member's_sign": {"agree": 4, "disagree": 0}, "on_each_pair's_order": {"agree": 5, "disagree": 1}, "mean_difference": -38.8, "mean_absolute_difference_as_percent_of_the_mean_size": 65.4, "mean_absolute_difference_in_changes_between_members_as_percent_of_their_mean_size": 95.4}, "RPBE against r²SCAN": {"on_each_member's_sign": {"agree": 4, "disagree": 0}, "on_each_pair's_order": {"agree": 5, "disagree": 1}, "mean_difference": -32.4, "mean_absolute_difference_as_percent_of_the_mean_size": 69.0, "mean_absolute_difference_in_changes_between_members_as_percent_of_their_mean_size": 102.6}}}]}